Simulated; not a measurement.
{"formula": "Ag3BiCl7", "space_group": "Cm", "property": "magnetic ground state among collinear orders", "method": {"name": "r²SCAN+rVV10", "program": "dft", "known_error": "On insulators without a U in our tests, it told rightly whether a magnet has a net moment or is an antiferromagnet in 124 of 135, missed measured ordered moments by 0.4 μB on average, and gave an order to 9 of 22 that really have none. Its competing phases and elements may have used any of our builds. Put on one zero, their energies agreed within 0.13 meV per atom in nine of ten, but about one magnetic run in fifty ended in another state."}, "notes": ["The moments are spins alone, and a site's is that within a sphere whose radius is about 0.4 of its atom's shortest bond.", "A label such as Ag1 counts that element's sites, in the structure's order.", "The values with spin–orbit coupling rest on a further run, with no atom moved and the spins started along c. All the others leave it out."], "caution": "Some of these results are doubtful; see the notes after them.", "structure": {"cell": {"a": 11.198, "b": 7.944, "c": 7.289, "beta": 118.76}, "sites": [["Ag", "2a", 0, 0, 0], ["Ag", "4b", 0.0966, 0.2991, 0.6305], ["Bi", "2a", 0.4585, 0, 0.0321], ["Cl", "2a", 0.1725, 0, 0.8149], ["Cl", "2a", 0.4036, 0, 0.3653], ["Cl", "2a", 0.6835, 0, 0.966], ["Cl", "4b", 0.0924, 0.2201, 0.2745], ["Cl", "4b", 0.3826, 0.2692, 0.7423]], "relaxed_in": "r²SCAN+rVV10", "starting_structure": "a calculated one from the Alexandria database"}, "values": {"magnetic_order": "antiferromagnetic", "kind_of_order_is_decided_in_this_method": true, "net_moment_μB_per_formula_unit": 0.0, "site_moments_μB": {"Ag1": [0.28, -0.28], "Ag2": [0.07, -0.07], "Cl2": [0.06, -0.06], "Cl4": [0.1, -0.1], "Cl5": [0.08, -0.08]}, "with_spin_orbit": {"sizes_of_spin_moments_μB": {"Ag": {"from": 0.07, "to": 0.28}}}, "without_it_on_the_same_k_points": {"sizes_of_spin_moments_μB": {"Ag": {"from": 0.07, "to": 0.28}}}, "list_of_orders": [{"order": "the ground state's order (spins opposed in none of the Ag1–Ag1 pairs at 6.86 Å and all at 7.29 Å)", "energy_meV_per_magnetic_atom": -1.3}, {"order": "spins opposed in all of the Ag1–Ag1 pairs at 6.86 Å and none at 7.29 Å", "energy_meV_per_magnetic_atom": -0.8}, {"order": "parallel spins", "energy_meV_per_magnetic_atom": 0}, {"order": "spins opposed in all of the Ag1–Ag1 pairs at 6.86 Å and all at 7.29 Å", "energy_meV_per_magnetic_atom": 0.3}]}, "ground_state": {"method": "r²SCAN+rVV10", "program": "dft", "energy_above_hull_meV_per_atom": 55}, "notes_on_the_results": {"notes": ["By their coarse meshes of k-points, the list's energies can be several meV off.", "The crystal's relaxation moved far from the starting structure.", "The crystal's strongest bonds, judged by their lengths, formed layers before its relaxation, and now form a three-dimensional network.", "Spins are parallel out to 6.86 Å, and opposed in all of the Ag1–Ag1 pairs at 7.29 Å and in all at 7.81 Å. The spins form alternating (001) layers, 6.4 Å apart. With its spins parallel, the net moment is 1.00 μB per formula unit, which counts the spin outside the spheres too.", "This is the lowest state found from 11 collinear starts. The list's distances and energies, per magnetic atom, are from rougher runs with fewer k-points, on the structure relaxed from parallel spins. With the full k-points, and relaxed only where that promised a gain, this state lies 1.4 meV per magnetic atom below parallel spins. Relaxing this order promised next to no gain, so its structure is the one to which the parallel start relaxed. The list leaves out further states, from +1.9 up. The atoms that count as magnetic here are 1/3 of the Ag.", "In r²SCAN+rVV10, a gap as narrow as this crystal's is often half the real one, or less."]}}